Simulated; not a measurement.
{"formula": "Sr6Te3SeS2", "space_group": "C2/m", "property": "phonon spectrum", "method": {"name": "harmonic phonons by finite displacements in r²SCAN+rVV10", "program": "The DFT code for the forces and phonopy 4.13 for the interpolation, with our own scripts for the force constants and sums", "known_error": "In our tests of r²SCAN on insulators without moments, the highest optical frequency at Γ, without any longitudinal shift, was typically 1.3% from the measured one (91 crystals) and the entropy at 298 K 1.2% (62), with nine in ten within about 6 and 4%, but one soft polar mode was 30% too low."}, "notes": ["The force constants are from frozen waves at 6 distinct wavevectors, on a superlattice that is at least 15 Å across.", "The LO–TO splitting is from Born charges and ε∞ found by perturbation theory with r²SCAN.", "The optical frequencies at Γ are without the shift of the longitudinal modes.", "The sums over the modes are given whether or not the crystal survives to each temperature, and leave out anharmonicity and thermal expansion.", "An instability between the calculated wavevectors could be missed, as could a weak one to a uniform strain.", "The Debye temperature is that of a Debye spectrum with the same mean frequency, and can lie far from the usual one, which rests on the sound waves.", "The dispersion's lines are in the reciprocal axes of the conventional cell, and run from Γ up to the wave that doubles the primitive cell. A point with * is interpolated, which is least sure for the lowest branches, and can make a real mode imaginary. At ζ = 0 the longitudinal modes have their shift for that direction.", "Wavevectors q are in the reciprocal axes of the conventional cell. After ≡ comes the shortest equivalent one.", "The values leave out spin–orbit coupling.", "The remaining notes are on the crystal's structure and ground state.", "The gap in r²SCAN+rVV10 is typically 20 to 30% too narrow, by our tests.", "With spin–orbit coupling a gap in r²SCAN+rVV10 is usually too narrow, so it needn't be nearer the real one than the gap without."], "values": {"has_imaginary_modes": false, "highest_frequency_cm-1": 234, "optical_frequencies_at_gamma_cm-1": [72, 75, 80, 80, 80, 82, 98, 99, 100, 106, 107, 108, 114, 119, 120, 122, 123, 129, 129, 130, 131, 140, 140, 144, 145, 147, 164, 176, 176, 178, 188, 193, 194], "highest_longitudinal_frequency_at_gamma_cm-1": 234, "frequencies_at_zone_boundary_cm-1": {"q = (1, 0, 0) ≡ (0, 1, 0)": [49, 50, 60, 61, 68, 70, 78, 80, 87, 88, 92, 99, 99, 100, 108, 113, 114, 117, 119, 121, 123, 125, 134, 134, 142, 145, 147, 148, 153, 164, 172, 180, 186, 196, 198, 222], "q = (1/2, 1/2, 0)": [51, 52, 63, 64, 67, 73, 75, 76, 92, 92, 93, 98, 101, 105, 106, 108, 116, 120, 122, 125, 126, 126, 134, 136, 140, 141, 145, 145, 153, 153, 173, 181, 187, 196, 201, 218], "q = (0, 0, 1/2)": [54, 55, 67, 67, 74, 74, 76, 77, 78, 84, 84, 93, 101, 104, 116, 117, 119, 121, 121, 122, 124, 129, 132, 132, 140, 143, 144, 145, 146, 176, 177, 178, 179, 193, 193, 233], "q = (1/2, 1/2, 1/2)": [55, 57, 60, 61, 63, 65, 66, 67, 87, 90, 93, 99, 101, 106, 111, 112, 116, 120, 120, 124, 125, 131, 133, 135, 139, 144, 145, 146, 152, 164, 173, 182, 190, 191, 196, 210], "q = (1, 0, 1/2) ≡ (0, 1, 1/2)": [57, 59, 60, 61, 64, 67, 70, 76, 83, 87, 92, 92, 105, 112, 117, 118, 119, 122, 123, 125, 125, 125, 132, 133, 139, 141, 145, 147, 149, 152, 173, 186, 186, 195, 201, 203]}, "dispersion_cm-1": {"(ζ, 0, 0)": {"ζ = 0": [0, 0, 0, 72, 75, 79, 80, 80, 82, 98, 99, 100, 106, 107, 110, 114, 119, 120, 123, 124, 129, 129, 130, 131, 140, 143, 144, 145, 155, 164, 176, 178, 186, 193, 194, 226], "ζ = 1/2*": [56, 58, 59, 59, 69, 71, 79, 80, 82, 84, 93, 94, 98, 112, 114, 118, 118, 119, 120, 121, 126, 128, 132, 132, 139, 142, 145, 146, 150, 153, 171, 182, 185, 199, 201, 219], "ζ = 1": [49, 50, 60, 61, 68, 70, 78, 80, 87, 88, 92, 99, 99, 100, 108, 113, 114, 117, 119, 121, 123, 125, 134, 134, 142, 145, 147, 148, 153, 164, 172, 180, 186, 196, 198, 222]}, "(0, ζ, 0)": {"ζ = 0": [0, 0, 0, 72, 75, 80, 80, 80, 82, 98, 99, 100, 106, 108, 109, 114, 119, 120, 122, 129, 129, 129, 130, 131, 140, 142, 144, 147, 153, 164, 176, 176, 188, 193, 194, 226], "ζ = 1/2*": [26, 37, 48, 65, 66, 75, 78, 79, 85, 94, 96, 98, 101, 103, 113, 113, 116, 118, 122, 124, 125, 129, 130, 134, 141, 144, 147, 153, 155, 157, 174, 178, 187, 195, 195, 224], "ζ = 1": [49, 50, 60, 61, 68, 70, 78, 80, 87, 88, 92, 99, 99, 100, 108, 113, 114, 117, 119, 121, 123, 125, 134, 134, 142, 145, 147, 148, 153, 164, 172, 180, 186, 196, 198, 222]}, "(0, 0, ζ)": {"ζ = 0": [0, 0, 0, 72, 75, 79, 80, 80, 82, 98, 99, 100, 106, 107, 108, 114, 119, 120, 122, 123, 129, 130, 131, 134, 140, 144, 145, 146, 156, 164, 176, 176, 178, 193, 194, 234], "ζ = 1/4*": [31, 32, 44, 73, 74, 77, 79, 82, 83, 86, 86, 100, 102, 114, 115, 116, 119, 120, 122, 122, 127, 128, 131, 132, 141, 142, 144, 146, 147, 174, 176, 177, 178, 193, 193, 234], "ζ = 1/2": [54, 55, 67, 67, 74, 74, 76, 77, 78, 84, 84, 93, 101, 104, 116, 117, 119, 121, 121, 122, 124, 129, 132, 132, 140, 143, 144, 145, 146, 176, 177, 178, 179, 193, 193, 233]}}, "density_of_states": {"bin_width_cm-1": 20, "percent_of_modes": [0, 1, 6, 14, 12, 16, 18, 15, 5, 9, 3, 1]}, "mean_frequency_cm-1": 121, "mean_frequency_by_element_cm-1": {"Sr": 113, "Te": 97, "Se": 119, "S": 181}, "debye_temperature_of_the_mean_frequency_K": 231, "widest_gap_cm-1": 0, "zero_point_energy_meV_per_atom": 22.4, "vibrational_free_energy_meV_per_atom": {"50 K": 22, "100 K": 16, "200 K": -9, "298 K": -46, "600 K": -203, "1000 K": -472}, "vibrational_entropy_J_per_K_mol_atoms": {"50 K": 5.6, "100 K": 16.2, "200 K": 31.2, "298 K": 40.7, "600 K": 57.9, "1000 K": 70.5}, "isochoric_heat_capacity_J_per_K_mol_atoms": {"50 K": 10.9, "100 K": 19.3, "200 K": 23.3, "298 K": 24.2, "600 K": 24.7, "1000 K": 24.9}, "isochoric_specific_heat_at_298_K_J_per_g_K": 0.276, "mean_on_site_force_constant_N_per_m": {"Sr": 72, "Te": 78, "Se": 71, "S": 64}, "rms_displacement_along_one_axis_at_298_K_Å": {"Sr": 0.102, "Te": 0.099, "Se": 0.099, "S": 0.102}, "rms_displacement_along_one_axis_at_0_K_Å": {"Sr": 0.044, "Te": 0.04, "Se": 0.045, "S": 0.056}, "rms_displacement_by_axis_at_298_K_Å": {"Sr": {"a": 0.102, "b": 0.102, "c": 0.102}, "Te": {"a": 0.1, "b": 0.1, "c": 0.098}, "Se": {"a": 0.098, "b": 0.099, "c": 0.1}, "S": {"a": 0.102, "b": 0.102, "c": 0.102}}}, "structure": {"cell": {"a": 7.793, "b": 13.497, "c": 7.841, "beta": 109.35}, "sites": [["Sr", "4i", 0.2371, 0, 0.7283], ["Sr", "8j", 0.246, 0.3304, 0.7295], ["Te", "2a", 0, 0, 0], ["Te", "4g", 0, 0.3351, 0], ["Se", "2d", 0, 0.5, 0.5], ["S", "4h", 0, 0.1668, 0.5]], "relaxed_in": "r²SCAN+rVV10", "starting_structure": "a calculated one from the Alexandria database"}, "ground_state": {"method": "r²SCAN+rVV10", "program": "dft", "energy_above_hull_meV_per_atom": 35, "magnetic_order": "none"}, "notes_on_the_results": {"notes": ["The zone's boundary is listed only where a wave doubles the cell. The softest mode there has 46% of its kinetic energy on Sr, 41% on Te and 12% on Se.", "The spectrum has no gap wider than 6 cm⁻¹."]}, "run_times": {"this_property": ["r²SCAN+rVV10 single point (12 atoms, 4×4×4 k-mesh): 32 s on 4 vCPUs (AMD EPYC).", "r²SCAN+rVV10 single point, 98 runs: from 10 s to 36 s (both of those: 12 atoms, 4×4×4 k-mesh) on 16 vCPUs (AMD EPYC), summing to 35 min.", "r²SCAN DFPT permittivity and Born charges with their ground state (12 atoms, 36 k-points, further k-points of its own for the field's response): 31 s on 16 vCPUs (AMD EPYC).", "phonopy, phonon spectrum and thermal properties from given force constants (12 atoms): 3 s on 4 vCPUs (AMD EPYC).", "phonopy, phonon density of states from given force constants (12 atoms): 2 s on 4 vCPUs (AMD EPYC).", "phonopy, phonon dispersion from given force constants (12 atoms): 2 s on 4 vCPUs (AMD EPYC).", "Together these used 9.5 vCPU-hours."]}}